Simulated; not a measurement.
{"formula": "Cd2ZnTe2Se", "space_group": "Cmc2_1", "property": "point defect", "of": {"defect": "Cd on Zn's site"}, "method": {"name": "r²SCAN+rVV10 supercell at one k-point, searched from several starting structures in PBEsol, corrected for its size, and set against HSE06's band edges", "program": "VASP 6.6.1, with our DFT code for the band edges and the permittivity, and pydefect 0.10.1 for the correction", "known_error": "This sort of defect wasn't checked systematically, but donors' levels deeper than 0.1 eV were 0.4 eV from measured ones on average, and anion vacancies' 0.6 eV; formation energies were 0.5 eV off for Schottky and Frenkel pairs, nearly all in halides, and a like calculation of neutral oxygen vacancies was 0.8 eV off."}, "notes": ["Charges from +2 to −2 were calculated, in a supercell of 48 atoms whose images lie 10.4 Å apart. There, at one mean-value k-point, away from Γ, VASP relaxed 15 defect structures with PBEsol, and then, with r²SCAN+rVV10, the best at each charge that the defect held. A relaxation stops, often at its first step in the second functional, once it is predicted to gain under 4 meV more in the first or 8 meV in the second, and that gain is counted. One that runs out of steps may have up to 50 meV left. The size correction (after Kumagai and Oba) uses a static permittivity of 10.0 to 10.5 by axis.", "An electron that might trap itself beside it wasn't sought. Only the nearest neighbours are listed, so longer bonds may be left out.", "The remaining notes are on the crystal's structure and ground state.", "The gap in r²SCAN+rVV10 is typically 20 to 30% too narrow, by our tests.", "With spin–orbit coupling a gap in r²SCAN+rVV10 is usually too narrow, so it needn't be nearer the real one than the gap without."], "values": {"host_band_gap_eV": 1.75, "stable_charges": [0], "transition_levels": [], "formation_energy_with_fermi_level_at_valence_band_top_eV": {"0": -0.05}, "formation_energy_with_fermi_level_in_mid_gap_eV": -0.05, "growth_for_these_energies": {"favours_the_defect": "most", "chemical_potentials_from_elements_at_0_K_eV": {"Cd": 0.0, "Zn": -0.2}, "in_equilibrium_with": ["the phases into which the crystal would decompose, in its place", "solid ZnSe from the Materials Project", "solid CdSe from the Materials Project"]}, "opposite_growth": {"chemical_potentials_from_elements_at_0_K_eV": {"Cd": 0.0, "Zn": -0.04}, "in_equilibrium_with": ["the phases into which the crystal would decompose, in its place", "solid CdTe from the Materials Project", "solid ZnTe from the Materials Project"], "adds_to_formation_energy_eV": 0.17}}, "structure": {"cell": {"a": 13.283, "b": 7.594, "c": 7.158}, "sites": [["Cd", "8b", 0.1564, 0.1779, 0], ["Zn", "4a", 0, 0.3558, 0.4768], ["Te", "8b", 0.1562, 0.1794, 0.6063], ["Se", "4a", 0, 0.3562, 0.1321]], "relaxed_in": "r²SCAN+rVV10", "starting_structure": "a calculated one from the Alexandria database"}, "ground_state": {"method": "r²SCAN+rVV10", "program": "our DFT code", "energy_above_hull_meV_per_atom": 30, "magnetic_order": "none"}, "notes_on_the_results": {"notes": ["Aligned by the mean electrostatic potential, HSE06's valence-band top lies 0.24 eV below r²SCAN+rVV10's, and its conduction-band bottom 0.20 eV above r²SCAN+rVV10's, whose gap is 1.31 eV with the supercell's settings. These values leave out spin–orbit coupling, which narrows the ground state's gap by 0.20 eV. Unless it is said below, a deep level stays put while those edges move, so its depth changes by that edge's shift.", "The defect is neutral at every Fermi level, with no level in the gap.", "At a charge of 0, it has 2 Se at 2.62 Å and 2 Te at 2.78 Å, where Zn had 2 Se at 2.46 Å and 2 Te at 2.64 Å.", "These energies put the crystal 30 meV per atom above its competing phases of other formulas, which is within the functional's error, so it is taken as level with them, which narrows the chemical potentials' range or fixes them.", "When neutral it costs about nothing, so it mixes freely with the host."]}, "run_times": {"this_property": ["Our DFT code, r²SCAN single point, 2 runs (12 atoms): 11 s (36 k-points) and 20 s (120 k-points) on 4 vCPUs (AMD EPYC 9R45).", "Our DFT code, r²SCAN single point with band energies, 3 runs (12 atoms): from 31 s (64 k-points, bands at 4 k-points) to 43 s (36 k-points, bands at 51 k-points) on 4 vCPUs (Intel Xeon), summing to 1.9 min.", "Our DFT code, HSE06 single point (12 atoms, 48 k-points): 3.2 min on 16 vCPUs (AMD EPYC).", "Our DFT code, r²SCAN DFPT Γ-point phonons, permittivity and Born charges with their ground state (12 atoms, 72 k-points, 6×6×6 k-mesh for the density and further k-points of its own for the field's response): 3.8 min on 16 vCPUs (Intel Xeon).", "pydefect, finite-size charge corrections, 12 runs: 2 to 3 s each on 4 vCPUs (Intel Xeon), summing to 25 s.", "Its runs, timed or not, include those on the perfect crystal, and any on an element, but not those behind its hull of competing phases."]}}